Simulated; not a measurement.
{"formula": "Hf6Ni16Si7", "space_group": "Fm-3m", "property": "orbital make-up of the electronic states", "method": {"name": "r²SCAN, with Löwdin's projections of the states", "program": "our DFT code", "known_error": "In our tests on 61 crystals, our DFT code and VASP agreed within 0.05 eV on a centre and 1 point on a share nine times in ten, but another choice of orbitals often changes a share by 10 to 60% of itself, and typically moves a centre by 0.1 eV, or by 0.3 for an early metal's d and 0.7 for a metal's p."}, "notes": ["Our DFT code projects the states on free atoms' orbitals, made orthogonal by Löwdin's method, and our own script averages over energy, so counts and shares are approximate.", "A shell's centre is the mean energy of the middle 80% of its filled states, over all its element's atoms, and its marks are the means around their 10% and 90% points. Its count includes its share of the bonds, so a formally empty shell has one too.", "Energies are from the Fermi level, and states are counted down to −12 eV, or −17 for Hf 5d and Si 3p. A shell may have gaps between its marks, so its centre is a mean and needn't be a level. Weight in a distant band can pull a mark far out, and the centre too.", "Densities of states are of both spins, and are converged to about 5%, except beside narrow peaks and in dips. Those at the Fermi level are averaged over about 0.1 eV, so beside a steep edge they take in its tail.", "The rest of the states lies in shells that aren't named, such as most elements' outer s, or in no orbital, as between the atoms. Most metals' empty p shells aren't projected on, so their neighbours' counts and shares take in part of that weight.", "These states are calculated without spin–orbit coupling, which would split Hf 5d."], "structure": {"cell": {"a": 11.322}, "sites": [["Hf", "24e", 0.294, 0, 0], ["Ni", "32f", 0.1182, 0.1182, 0.1182], ["Ni", "32f", 0.3313, 0.3313, 0.3313], ["Si", "4a", 0, 0, 0], ["Si", "24d", 0, 0.25, 0.25]], "relaxed_in": "r²SCAN", "starting_structure": "a calculated one from the Materials Project"}, "values": {"filled_shells": {"Hf 5d": {"electrons_per_atom": 3.2, "centre_eV": -2.82, "lower_mark_eV": -6.9, "upper_mark_eV": -0.5}, "Ni 3d": {"electrons_per_atom": 8.9, "centre_eV": -2.41, "lower_mark_eV": -4.2, "upper_mark_eV": -1.0}, "Si 3p": {"electrons_per_atom": 3.2, "centre_eV": -4.49, "lower_mark_eV": -6.7, "upper_mark_eV": -1.2}}, "states_at_the_fermi_level_per_eV_per_atom": 0.5, "mean_states_per_eV_per_atom_in_ranges_from_the_fermi_level": {"−1.5 to 0 eV": 0.88, "−0.3 to 0 eV": 0.6, "0 to 0.3 eV": 0.46, "0 to 1.5 eV": 0.44}, "shares_at_the_fermi_level_percent": {"Ni 3d": 52, "Hf 5d": 23, "Si 3p": 13, "the rest": 11}, "states_at_the_fermi_level_per_eV_per_atom_of_its_element": {"Hf 5d": 0.55, "Ni 3d": 0.47, "Si 3p": 0.27}}, "ground_state": {"method": "r²SCAN", "program": "our DFT code", "energy_above_hull_meV_per_atom": 0, "magnetic_order": "none"}, "notes_on_the_results": {"notes": ["Within 1.5 eV of the Fermi level the density of states, per eV and atom and averaged over about 0.1 eV, is highest (1.38) at −1.10 eV. Within 1.5 eV of the Fermi level it is lowest (0.30) at +1.00 eV."]}, "run_times": {"this_property": ["Our DFT code, r²SCAN single point with density of states (29 atoms, 6×6×6 k-mesh, 10×10×10 k-mesh for the density of states): 45 s on 16 vCPUs (AMD EPYC)."]}}